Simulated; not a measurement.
{"title": "On CaF₂(111), AlCl(CH₃)₂ hands one CH₃ to one Ca atom, and leaves with one of the surface's halogen atoms", "sort": "barrier of a ligand exchange", "process": "A model of a step in thermal atomic layer etching. Materials and reagents are varied systematically, so this pair needn't be a known or workable etch.", "equation": "F* + AlCl(CH₃)₂ → CH₃* + AlFCl(CH₃)", "notation": "A star marks what is bound to the surface. Each gas is the one written molecule, though some would condense or form dimers, as those of Al and Ga do strongly.", "surface": "CaF₂(111). The reacting atom is one of the top Ca atoms, chosen for its low coordination. It starts with 7 F as neighbours, of which no F is terminal. Only paths that hand the ligand to that atom were searched.", "series": [{"series": "On fluorides and fluorinated surfaces, AlCl(CH₃)₂ hands one CH₃ to a metal atom, and leaves with one of the surface's halogen atoms", "what_changes": "the surface", "here": "CaF₂(111)"}, {"series": "On the (111) face of a fluorite difluoride, AlCl(CH₃)₂ hands one CH₃ to a metal atom, and leaves with one of the surface's halogen atoms", "what_changes": "the compound", "here": "CaF₂"}, {"series": "On CaF₂(111), a reagent hands one CH₃ to one Ca atom, and leaves with one of the surface's halogen atoms", "what_changes": "the reagent", "here": "AlCl(CH₃)₂"}, {"series": "On CaF₂(111), a compound of Al hands one CH₃ to one Ca atom, and leaves with one of the surface's halogen atoms", "what_changes": "the ligands that stay", "here": "AlCl(CH₃)₂"}, {"series": "On CaF₂(111), AlCl(CH₃)₂ hands one CH₃ after another to one Ca atom", "what_changes": "the number that the atom has already", "here": 0}], "method": {"slab": "The slab was cut from the crystal, at r²SCAN+rVV10's lattice, as a stoichiometric and nonpolar one whose ending the learned potential PET-MAD chose. Both its sides were relaxed in r²SCAN+rVV10 before its lowest atoms were held. For this record DFT relaxed all but the 24 held atoms of the slab's 108 (Ca₃₆F₇₂), in a periodic cell of 13.27 by 13.27 Å at 60° (1.52 nm²) that is 25 Å high.", "dft": "Plane-wave PAW DFT, with a cutoff of 570 eV (around which the plane waves fade out), the Γ point alone, Gaussian smearing of 0.02 eV and a dipole correction. Each gas is one molecule in a box, at the same cutoff. Structures were converged on r²SCAN+rVV10's own forces, to 0.03 eV/Å unless a doubt says otherwise, by our optimiser, in which a learned potential only chooses the next point. Each energy is then a single point with a search for lower electronic states, magnetic ones included. The values in HSE06-D3(BJ), rev-vdW-DF2, RPBE and ωB97M-V are such single points on r²SCAN+rVV10's structures, and not those methods' own minima or saddles. RPBE has no dispersion term, so can put a state that dispersion binds, as it does a large adsorbed molecule, far too high.", "search": "Paths were searched with the potential PET-MAD (PET-MAD-S 1.6, learned from r²SCAN without spin), with D3(BJ) added. From 32 choices of reacting atoms it relaxed 294 poses with the bonds half made, tried to climb from 31 of them to saddles, and drove the bonds from 30 other starts, and found 25 paths, repeats included. The choices were of these sorts: Al goes to a bridging F of the same Ca atom; Al goes to a bridging F that isn't bonded to that Ca atom. 2 of the lowest paths were then tried in the DFT run that was kept. The record gives one that runs downhill from the gas if there is one, and otherwise the lowest, preferring those without side reactions. A lower path, or another reaction altogether, may exist. Any barrier between the gas and the path's start wasn't searched for in DFT. Where a path's products lie above its saddle, it was ranked mostly by their energy in the potential. The potential also searched for deeper bound states, from about 30 starts in which the ligand had already passed. In r²SCAN+rVV10, none had a rise to the products over 0.1 eV above the path's largest.", "zero_point_terms": "They are harmonic, from the vibrations of 14 atoms at and around the reacting bonds, with all the others held.", "warnings": "The optimiser's points go through the program's interface for dynamics, which can warn of a trajectory's energy whenever the search jumps to an unrelated structure. A real change of electronic state at a given structure shows against its single point, and is then listed as a doubt."}, "known_errors": ["This sort missed our check against the temperatures at which chlorosilanes begin to exchange Cl for F on fluoride powders, which tests only an order. Over 14 cases, the path's highest point over the free reagent in r²SCAN+rVV10 put 16 of 22 like pairs (73%) in the measured order, where the mark was 75% and chance gives 50%. No other reagent or sort of surface was tested. Si(CH₃)₄, which doesn't react, lay above SiCl₄ on 5 of the 5 fluorides that have both values, where the mark was 5 of 6. No single step's measured barrier was found.", "A search with twice the effort and another seed led DFT to a highest saddle or a product over 0.1 eV lower in 8 of 28 repeated cases (by up to 1.19 eV), and to another sort of outcome in 3. On bare oxides alone, it found a lower one in 4 of 7. A finer k-mesh changed 14 cases' energies by 0.003 eV on average (0.4% of their mean size), and by at most 0.01.", "Molecules and crystals passed our check of the changes between like cases, against measured or tabulated enthalpies, which include the vibrations that these energies lack. r²SCAN+rVV10's mean errors, with their shares of the enthalpies' mean size, were 0.17 eV (5%) for 19 sublimations of halides, 0.10 eV (9%) for 13 gaseous dimers and adducts, 0.31 eV (33%) for 9 gas reactions that each exchange two to four F for Cl (half of it from InF₃ alone) and 0.33 eV (35%) for 4 reactions that form gaseous acetylacetonates. In the first two groups its values mostly lie above the enthalpies. On r²SCAN+rVV10's structures the four shares were 4, 8, 50 and 52% in HSE06-D3(BJ); 11, 10, 39 and 46% in rev-vdW-DF2; 43, 42, 41 and 53% in RPBE; 4, 5, 35 and 24% in ωB97M-V.", "Energies are electronic ones, extrapolated to no smearing, with no zero-point, thermal or entropy terms and no spin–orbit coupling. They hold for this slab and coverage, and the slab's size wasn't varied for this case."], "doubts": ["Some of these results are doubtful; see the notes after them."], "reacting_bonds": {"site_and_mechanism": "Al goes to a bridging F of the same Ca atom", "bonds_to_form": ["C111–Ca16", "Al109–F86"], "bonds_to_break": ["Al109–C111"], "bonds_free_to_break_or_stay": ["F86–Ca16", "F86–Ca22", "F86–Ca31"]}, "outcome": "No saddle was found. The atoms were dragged into the product's bonding, and fell out of it when they were let go. So as far as it was followed, the step needs only the rise to the products apart. The rest of the way to the gas wasn't calculated.", "values": [{"quantity": "rise with no saddle", "definition": "The energy of the products apart less that of the adsorbed complex. r²SCAN+rVV10 found no saddle on the way. The other methods didn't test for one.", "eV": {"r²SCAN+rVV10": 3.03, "HSE06-D3(BJ)": 3.1, "rev-vdW-DF2": 2.71, "RPBE": 1.92, "ωB97M-V": 2.93}, "agreement": "The slab's 4 methods with dispersion span 0.39 eV, or 13% of r²SCAN+rVV10's value.", "zero_point_term_to_add_eV": {"r²SCAN+rVV10": -0.1}}, {"quantity": "adsorption energy", "definition": "The energy of the adsorbed complex less that of the reactants apart. It's negative where the gas binds. That state is a chemically bound adduct, with Al109–F87 formed. Only places near the reacting sites were searched.", "eV": {"r²SCAN+rVV10": -1.84, "HSE06-D3(BJ)": -1.92, "rev-vdW-DF2": -1.5, "RPBE": -0.61, "ωB97M-V": -1.74}, "agreement": "The slab's 4 methods with dispersion agree on the sign, and span 0.42 eV, or 23% of r²SCAN+rVV10's value. RPBE, without dispersion, has the same sign as r²SCAN+rVV10.", "zero_point_term_to_add_eV": {"r²SCAN+rVV10": 0.06}}, {"quantity": "reaction energy", "definition": "The energy of the products apart less that of the reactants apart. It's negative where the step releases energy. The surface after was relaxed from this path's end, and may not be in its lowest form.", "eV": {"r²SCAN+rVV10": 1.2, "HSE06-D3(BJ)": 1.18, "rev-vdW-DF2": 1.21, "RPBE": 1.32, "ωB97M-V": 1.19}, "agreement": "The slab's 4 methods with dispersion agree on the sign, and span 0.03 eV, or 3% of r²SCAN+rVV10's value. RPBE, without dispersion, has the same sign as r²SCAN+rVV10.", "zero_point_term_to_add_eV": {"r²SCAN+rVV10": -0.05}}], "notes": ["The first search's path had its top at +0.88 eV from the reactants apart in r²SCAN+rVV10, and a saddle at which none of the step's bonds was clearly changing. So the search was repeated from another seed. This record gives the second path. The first's reaction energy is +2.98 eV."], "states": {"about": "All of these are r²SCAN+rVV10's, unless a key names another method. An atom's number is its place in the cell, and a bonded neighbour is any atom within about 1.3 times the sum of the covalent radii, which at a saddle can be a mere contact. Energies count from the surface before the step, with any arriving gas far away. Stiff vibrations are the harmonic ones above 1300 cm⁻¹, of the atoms around the reacting bonds alone. A slab's gap and edges are those of the whole thin slab at its k-points, surface states and underside included, so they aren't the material's own. Where a molecule has no bound empty level, its LUMO is a state of its box. The dipole is the whole cell's, and is positive where its positive end is on top.", "in_order": [{"state": "the surface before the step", "is": "a minimum", "lengths_Å": {"F86–Ca16": 2.35, "F86–Ca22": 2.35, "F86–Ca31": 2.35}, "bonded_neighbours_Å": {"Ca16": "F64 2.33, F84 2.35, F65 2.35, F67 2.35, F96 2.35, F87 2.35, F86 2.35", "Ca22": "F66 2.33, F67 2.35, F63 2.35, F74 2.35, F91 2.35, F86 2.35, F89 2.35", "Ca31": "F68 2.33, F65 2.35, F63 2.35, F83 2.35, F93 2.35, F94 2.35, F86 2.35", "F86": "Ca22 2.35, Ca16 2.35, Ca31 2.35"}, "bader_charges_e": {"Ca16": 1.7, "Ca22": 1.7, "Ca31": 1.7, "F86": -0.86}, "gap_eV": {"r²SCAN+rVV10": 7.54, "HSE06-D3(BJ)": 8.63}, "band_edges_from_the_vacuum_eV": {"r²SCAN+rVV10": {"highest_filled": -8.5, "lowest_empty": -0.96}, "HSE06-D3(BJ)": {"highest_filled": -9.57, "lowest_empty": -0.93}}, "dipole_e_Å": 0.02}, {"state": "the arriving gas", "is": "a molecule of AlC₂H₆Cl", "lengths_Å": {"Al109–C111": 1.94}, "bonded_neighbours_Å": {"Al109": "C115 1.94, C111 1.94, Cl110 2.11", "C111": "H112 1.09, H114 1.09, H113 1.09, Al109 1.94"}, "bader_charges_e": {"Al109": 2.36, "C111": -0.77}, "homo_lumo_gap_eV": {"r²SCAN+rVV10": 5.82, "HSE06-D3(BJ)": 6.49}}, {"state": "the adsorbed complex", "is": "a minimum off the path, the lowest that was found with the gas whole, which may lie at another site", "energy_eV": -1.84, "lengths_Å": {"Al109–C111": 1.96, "Al109–F87": 1.8, "Cl110–Ca24": 2.95}, "bonded_neighbours_Å": {"Ca24": "F49 2.30, F89 2.32, F85 2.32, F67 2.37, F45 2.37, F38 2.38, F87 2.63, Cl110 2.95", "F87": "Al109 1.80, Ca16 2.45, Ca34 2.45, Ca24 2.63", "Al109": "F87 1.80, C115 1.96, C111 1.96, Cl110 2.19", "Cl110": "Al109 2.19, Ca24 2.95", "C111": "H112 1.09, H113 1.10, H114 1.10, Al109 1.96"}, "bader_charges_e": {"Ca24": 1.69, "F87": -0.91, "Al109": 2.44, "Cl110": -0.85, "C111": -0.77, "sum over the atoms from the gas": 0.04}, "gap_eV": {"r²SCAN+rVV10": 5.33, "HSE06-D3(BJ)": 5.97}, "dipole_e_Å": -0.31, "other_bonds_since_the_reactants": "Ca24–Cl110 and F87–Al109 formed"}, {"state": "the path's start", "is": "a minimum", "energy_eV": -1.58, "lengths_Å": {"C111–Ca16": 4.1, "Al109–F86": 1.82, "Al109–C111": 1.96, "F86–Ca16": 2.39, "F86–Ca22": 2.6, "F86–Ca31": 2.64}}, {"state": "the path's end", "is": "no minimum, but the point to which the atoms were dragged", "energy_eV": -0.43, "lengths_Å": {"C111–Ca16": 2.64, "Al109–F86": 1.75, "Al109–C111": 2.63, "F86–Ca16": 2.64, "F86–Ca22": 2.59, "F86–Ca31": 2.42}, "other_bonds_since_the_reactants": "Ca16–H112, Ca16–H114 and Ca22–Cl110 formed"}, {"state": "the surface after the step", "is": "a minimum", "lengths_Å": {"C111–Ca16": 2.71}, "stiff_vibrations_per_cm": [1472, 1474, 2896, 2950, 2951], "bonded_neighbours_Å": {"Ca16": "F64 2.34, F65 2.34, F67 2.34, F96 2.35, F84 2.35, F87 2.35, C111 2.71", "Ca22": "F66 2.34, F67 2.34, F63 2.34, F74 2.34, F91 2.34, F89 2.35, C111 2.71", "Ca31": "F68 2.34, F65 2.34, F63 2.34, F83 2.34, F94 2.34, F93 2.35, C111 2.71", "C111": "H113 1.11, H112 1.11, H114 1.11, Ca16 2.71, Ca31 2.71, Ca22 2.71"}, "bader_charges_e": {"Ca16": 1.68, "Ca22": 1.68, "Ca31": 1.68, "C111": -0.61}, "gap_eV": {"r²SCAN+rVV10": 4.5, "HSE06-D3(BJ)": 5.12}, "band_edges_from_the_vacuum_eV": {"r²SCAN+rVV10": {"highest_filled": -5.53, "lowest_empty": -1.03}, "HSE06-D3(BJ)": {"highest_filled": -6.12, "lowest_empty": -1.0}}, "dipole_e_Å": -0.04, "other_bonds_since_the_reactants": "Ca22–C111 and Ca31–C111 formed"}, {"state": "the leaving gas", "is": "a molecule of AlCH₃ClF", "lengths_Å": {"Al109–F86": 1.64}, "stiff_vibrations_per_cm": [1445, 1446, 3037, 3099, 3123], "bonded_neighbours_Å": {"F86": "Al109 1.64", "Al109": "F86 1.64, C115 1.92, Cl110 2.09"}, "bader_charges_e": {"F86": -0.89, "Al109": 2.44}, "homo_lumo_gap_eV": {"r²SCAN+rVV10": 6.89, "HSE06-D3(BJ)": 7.41}}]}, "structures": {"about": "Positions in Å of the reacting groups and the atoms that hold them, with the vacuum along +z. The minima and saddles are r²SCAN+rVV10's. The slab is periodic in its plane, so two bonded atoms may be printed a cell apart.", "the path's start": "Ca16 10.01 9.68 13.00; Ca22 10.00 5.65 13.06; Ca31 6.53 7.65 13.07; F63 7.80 5.85 12.34; F64 9.96 9.60 10.71; F65 7.77 9.50 12.30; F66 9.96 5.72 10.73; F67 10.99 7.65 12.29; F68 6.61 7.65 10.73; F74 11.09 3.80 12.24; F83 4.38 7.68 12.24; F84 11.09 11.54 12.23; F86 8.96 7.82 14.08; F87 12.17 9.61 13.81; F89 12.18 5.71 13.81; F91 8.89 3.76 13.74; F93 5.49 9.57 13.82; F94 5.44 5.74 13.73; F96 8.87 11.51 13.80; Al109 8.90 7.75 15.89; Cl110 7.75 5.89 15.92; C111 10.78 7.54 16.41; H112 11.37 8.42 16.13; H113 10.89 7.43 17.49; H114 11.27 6.67 15.96; C115 7.85 9.32 16.39; H116 8.36 10.26 16.13; H117 6.87 9.35 15.91; H118 7.67 9.35 17.47", "the surface after the step": "Ca16 9.96 9.59 13.05; Ca22 9.96 5.73 13.05; Ca31 6.62 7.66 13.05; F63 7.75 5.77 12.26; F64 9.95 9.58 10.71; F65 7.75 9.55 12.26; F66 9.95 5.74 10.71; F67 11.03 7.66 12.26; F68 6.63 7.66 10.71; F74 11.06 3.82 12.26; F83 4.41 7.66 12.26; F84 11.06 11.50 12.26; F87 12.17 9.58 13.84; F89 12.17 5.74 13.84; F91 8.84 3.82 13.84; F93 5.52 9.58 13.84; F94 5.52 5.74 13.84; F96 8.84 11.49 13.84; C111 8.85 7.66 14.59; H112 8.34 8.52 15.08; H113 8.36 6.80 15.08; H114 9.84 7.67 15.08"}, "notes_on_the_results": {"doubts": ["Another proposed path, which might be lower, came to nothing in DFT. The path has a hump, at which no saddle was found.", "The path was followed only to where the leaving halogen is still bonded to the surface, so a saddle may follow, and the rise may be larger.", "In the adsorbed complex, from which the rise with no saddle counts, the gas is bonded to Ca24 and F87 and not to the reacting site. In r²SCAN+rVV10 0.25 eV of that value is its move from there to the path's start."]}, "run_times": ["search for a molecule's low forms with the learned potential OrbMol-v2, 2 runs (7 to 10 atoms): 16 to 21 s each on 8 vCPUs (AMD EPYC).", "search for the step's paths with the learned potential PET-MAD and D3(BJ), 2 runs (118 atoms): 3,631 to 9,373 s each on 16 vCPUs (AMD EPYC, Intel Xeon).", "r²SCAN+rVV10 relaxation, with the learned potential PET-MAD choosing the steps, 12 runs (108 to 118 atoms): 29 to 285 s each on 16 vCPUs (AMD EPYC, Intel Xeon).", "r²SCAN+rVV10 single point, with a search for lower electronic states, 18 runs (108 to 118 atoms): 55 to 210 s each on 16 vCPUs (AMD EPYC, AMD EPYC 9755, Intel Xeon).", "r²SCAN+rVV10 relaxation of a molecule in the DFT code, with the learned potential PET-MAD choosing the steps, 4 runs (7 to 10 atoms): 19 to 35 s each on 8 vCPUs (AMD EPYC, Intel Xeon).", "r²SCAN+rVV10 single point of a molecule in the DFT code, with a search for lower electronic states, 6 runs (7 to 10 atoms): 25 to 54 s each on 8 vCPUs (AMD EPYC, AMD EPYC 9755, Intel Xeon).", "r²SCAN+rVV10 search for saddles and their ends in the DFT code, with the learned potential PET-MAD choosing the steps, 2 runs (118 atoms): 6,193 to 11,759 s each on 16 vCPUs (Intel Xeon).", "rev-vdW-DF2 single point of a molecule in the DFT code, with a search for lower electronic states, 5 runs (7 to 10 atoms): 18 to 37 s each on 8 vCPUs (AMD EPYC, AMD EPYC 9755, Intel Xeon).", "RPBE single point of a molecule in the DFT code, with a search for lower electronic states, 5 runs (7 to 10 atoms): 11 to 24 s each on 8 vCPUs (AMD EPYC, Intel Xeon).", "HSE06-D3(BJ) single point of a molecule in the DFT code, with a search for lower electronic states, 5 runs (7 to 10 atoms): 26 to 42 s each on 8 vCPUs (AMD EPYC, AMD EPYC 9755).", "ωB97M-V single point of a molecule in the DFT code, with a search for lower electronic states, 3 runs (7 to 10 atoms): 50 to 90 s each on 8 vCPUs (AMD EPYC, AMD EPYC 9755, Intel Xeon).", "rev-vdW-DF2 single point, with a search for lower electronic states, 3 runs (108 to 111 atoms): 33 to 50 s each on 16 vCPUs (AMD EPYC).", "RPBE single point, with a search for lower electronic states, 3 runs (108 to 111 atoms): 27 to 36 s each on 16 vCPUs (AMD EPYC).", "HSE06-D3(BJ) single point, with a search for lower electronic states (108 atoms): 25 s on one H200.", "ωB97M-V single point, with a search for lower electronic states, 3 runs (108 to 111 atoms): 35 to 44 s each on one H200.", "rev-vdW-DF2 single points on 4 structures in the DFT code, with a search for lower electronic states (118 atoms): 408 s on 16 vCPUs (AMD EPYC 9755).", "RPBE single points on 4 structures in the DFT code, with a search for lower electronic states (118 atoms): 239 s on 16 vCPUs (Intel Xeon 6975P-C).", "HSE06-D3(BJ) single points on 4 structures in the DFT code, with a search for lower electronic states (118 atoms): 62 s on one H100.", "ωB97M-V single points on 4 structures in the DFT code, with a search for lower electronic states (118 atoms): 180 s on one H100.", "r²SCAN+rVV10 force constants by finite differences in the DFT code, 7 runs (108 to 118 atoms): 171 to 2,610 s each on 16 vCPUs (AMD EPYC, AMD EPYC 9755, Intel Xeon).", "r²SCAN+rVV10 force constants by finite differences in the DFT code, 3 runs (7 to 10 atoms): 179 to 289 s each on 8 vCPUs (AMD EPYC, AMD EPYC 9755).", "rev-vdW-DF2 single points on 2 structures in the DFT code, with a search for lower electronic states (118 atoms): 230 s on 16 vCPUs (Intel Xeon).", "RPBE single points on 2 structures in the DFT code, with a search for lower electronic states (118 atoms): 77 s on 16 vCPUs (AMD EPYC).", "HSE06-D3(BJ) single points on 2 structures in the DFT code, with a search for lower electronic states (118 atoms): 31 s on one H100.", "ωB97M-V single points on 2 structures in the DFT code, with a search for lower electronic states (118 atoms): 80 s on one H100.", "search for bound states with the learned potential PET-MAD and D3(BJ) (118 atoms): 405 s on 16 vCPUs (AMD EPYC).", "HSE06-D3(BJ) single point, with a search for lower electronic states, 2 runs (108 to 111 atoms): 13 to 17 s each on one H100.", "search for low forms with the learned potential PET-MAD and D3(BJ) (111 atoms): 1,068 s on 16 vCPUs (AMD EPYC).", "r²SCAN+rVV10 relaxation of a molecule in the DFT code, with the learned potential OrbMol-v2 choosing the steps, 2 runs (7 to 10 atoms): 19 to 20 s each on 16 vCPUs (AMD EPYC).", "a run of the DFT code that needed more memory, 2 runs (7 to 10 atoms): 33 to 47 s each on 8 vCPUs (AMD EPYC).", "ωB97M-V single point of a molecule in the DFT code, with a search for lower electronic states, 2 runs (7 to 10 atoms): 16 to 17 s each on one H200."]}